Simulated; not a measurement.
{"material": "amorphous SiO₂/largely crystalline HfO₂ with an oxide layer of 75% La and 25% Tc", "family": "dipole layers between amorphous silica and largely crystalline hafnia", "design": {"dopant": "La", "codopant": "Tc", "share": 25}, "added_cations_1e14_per_cm2": {"La": 5.44, "Tc": 1.81}, "method": "Learned potentials made this structure. NEP89 quenched the two films, and PET-MAD relaxed them, and then, with every mass set to 25 u, melted the middle of the stack at 5000 K, held it at 3200 K for 4.5 ps, cooled it to 1400 K in 9 ps and then to 100 K, and relaxed it. r²SCAN at 500 eV (PAW, Γ point, dipole correction) then relaxed it for up to 12 steps, towards 0.12 eV/Å. Atoms tagged 0 stayed where the potentials put them, and those tagged 2 moved as one body. The undoped stacks' and crystalline oxides' values were calculated beforehand in the DFT code, with the same PAW files. A threshold shift is the vacuum step of a blank, which is the same stack with a layer of HfO₂, less this stack's. In trials with Tc alone, no chain of bonds joined the silica to the hafnia in 8 of 11 cells. The shift of such a cell is that of two separate faces with the oxide between them, and not of a bonded gate stack.", "check_against_measurements": "This method missed its check: for six elements, differences between mean shifts were 0.32 V off, where 0.25 was allowed and predicting no change gives 0.44. That supports a large change's direction, and not its size. The other quantities are unchecked. No measured shift was compared for Tc.", "limits": "There is no silicon channel, gate metal or fixed charge, and the layer was put at the interface by hand. The potentials have no explicit long-range electrostatics. PET-MAD's energies favour large dipoles more than r²SCAN's do, so it probably exaggerates differences between layers. The slab's free faces can set its gap. The melt's height is fixed by an assumed volume for each oxide, which the added thickness mostly repeats.", "note": "This is one small glass. Its step scatters from glass to glass by 0.6 to 1.2 V, depending on the layer, so only the mean of many is a prediction. A state's shares are as the DFT code divides it among the atoms, and another division would give other shares.", "zero_of_the_shifts": "The blank only adds HfO₂ to HfO₂, which should shift nothing, yet its vacuum step lies 0.26 ± 0.05 V from that of the stack with no layer, for an unknown cause. So the zero of these shifts is unsure by about that much, and those from the blank were mostly more negative than the measured ones.", "threshold_shift_of_all_cells_V": {"mean": -0.511, "standard_error": 0.071, "cells": 113, "mean_from_the_stack_with_no_layer": -0.247}, "r2SCAN": {"vacuum_step_hafnia_less_silica_eV": -2.129, "slab_gap_eV": 0.852, "highest_filled_state_shares": {"O": 0.93, "Si": 0.0, "Hf": 0.02, "La": 0.03, "Tc": 0.01}, "lowest_empty_state_shares": {"O": 0.47, "Si": 0.0, "Hf": 0.03, "La": 0.0, "Tc": 0.5}, "threshold_shift_V": 0.958, "largest_force_left_eV_per_angstrom": 0.226, "dopants": {"La": {"effective_coordination_number": 5.74, "oxygen_bond_angstrom": 2.412, "share_of_its_oxygens_on_Si": 0.2, "share_of_its_oxygens_on_Hf": 0.77}, "Tc": {"effective_coordination_number": 5.02, "oxygen_bond_angstrom": 1.817, "share_of_its_oxygens_on_Si": 0.1, "share_of_its_oxygens_on_Hf": 0.6}}, "Si_O_Si_bridges": 44, "oxygens_on_one_Si": 8, "O_O_bonds": 0}, "structure_from_the_learned_potentials": {"cell_angstrom": [10.5, 10.5, 30.0], "elements": "O O O O O Si Si O O O O O O O Si O O Si O O O Si Si Si Si O O Si O O O Si O Si O O O O O O O Si O O O Si O Si O O Si Si O O Si O Si O O Si Si O O O Si O Si O O Si O Si Hf Hf Hf Hf Hf O O O O Hf O O Hf O Hf Hf Hf O O O O Hf O Hf O O O O O O O O O O O O O O O Hf Hf O Hf O Hf O O O Hf O Hf O O O O Hf O Hf O Hf Hf Hf O O O O O O O O O Hf O La Tc O O O O O La O O O La O La O O La O La O O O Tc", "tags": "111011110011111000011110100010110000011011011000010000010010110001100001212121212122212122111222111222212211211212212212111122111111212212212211111111111111111111111111", "positions_angstrom": [[2.652, 2.086, 11.99], [2.564, 9.268, 10.591], [2.248, 4.568, 9.897], [6.349, 4.383, 5.682], [6.985, 9.196, 8.89], [3.178, 8.088, 11.562], [2.38, 5.052, 11.44], [4.653, 7.698, 11.042], [3.03, 7.819, 6.034], [0.044, 4.913, 8.412], [0.086, 0.48, 9.581], [6.974, 4.693, 15.531], [8.232, 0.549, 10.605], [6.621, 6.351, 12.312], [4.094, 2.812, 11.753], [4.617, 9.996, 6.202], [5.6, 1.878, 5.688], [1.66, 4.864, 8.468], [2.139, 3.711, 7.436], [2.301, 6.658, 11.538], [7.092, 8.703, 11.411], [7.754, 3.324, 15.882], [2.601, 9.735, 9.037], [7.954, 4.515, 5.946], [6.219, 7.298, 11.108], [3.749, 8.804, 8.383], [10.024, 2.492, 7.368], [2.183, 3.877, 5.815], [4.795, 2.615, 15.618], [4.959, 3.397, 7.761], [3.82, 4.42, 11.879], [1.168, 2.609, 12.522], [3.728, 3.622, 5.385], [8.817, 10.15, 6.082], [9.662, 0.844, 5.35], [1.021, 2.878, 5.22], [1.15, 9.013, 8.38], [9.367, 3.3, 15.929], [6.546, 6.767, 9.554], [2.187, 6.271, 7.873], [9.774, 10.19, 17.551], [5.643, 1.956, 14.35], [5.723, 0.973, 8.161], [9.307, 8.727, 9.93], [3.167, 0.83, 8.759], [6.803, 7.678, 8.233], [1.872, 5.429, 5.407], [10.202, 9.527, 8.864], [5.679, 7.827, 7.064], [5.227, 2.465, 12.87], [5.149, 3.364, 6.133], [10.038, 2.383, 5.74], [9.385, 9.998, 7.583], [8.171, 4.303, 7.561], [5.798, 0.552, 6.578], [4.658, 2.416, 10.266], [9.48, 3.697, 8.309], [8.848, 3.365, 5.2], [10.416, 1.912, 11.725], [4.233, 8.568, 6.869], [7.861, 9.49, 10.235], [9.189, 2.895, 9.69], [7.244, 10.468, 6.199], [8.555, 5.945, 5.429], [9.135, 7.288, 6.149], [7.287, 2.998, 17.461], [4.522, 1.931, 8.729], [8.223, 7.359, 7.508], [0.26, 7.228, 6.326], [1.817, 6.752, 6.362], [8.934, 8.699, 5.347], [9.601, 1.472, 10.403], [0.844, 1.344, 24.364], [4.95, 4.986, 20.732], [3.439, 3.094, 23.279], [10.318, 8.297, 20.579], [8.687, 6.594, 23.256], [3.878, 3.108, 21.156], [2.322, 4.843, 22.984], [3.849, 4.648, 19.065], [7.567, 4.845, 22.971], [2.426, 3.093, 19.559], [4.81, 3.098, 24.753], [7.252, 10.089, 24.789], [6.104, 1.343, 24.375], [1.178, 1.628, 19.035], [3.44, 6.596, 23.276], [4.442, 0.606, 16.393], [8.685, 10.094, 23.255], [1.996, 3.092, 24.8], [0.956, 6.627, 20.841], [3.895, 8.235, 19.113], [8.916, 6.489, 21.137], [6.104, 4.844, 24.373], [10.054, 3.094, 24.731], [0.848, 4.842, 24.366], [3.288, 6.563, 17.299], [6.182, 10.144, 20.752], [1.202, 4.243, 12.221], [4.849, 1.35, 22.794], [4.849, 8.344, 22.792], [7.253, 6.594, 24.787], [1.995, 6.595, 24.793], [3.888, 1.554, 19.014], [7.568, 8.344, 22.968], [10.096, 1.348, 22.774], [6.156, 6.675, 20.99], [9.015, 7.95, 19.029], [10.097, 8.348, 22.776], [0.783, 8.906, 15.688], [5.228, 0.403, 14.58], [6.106, 8.342, 24.371], [7.514, 6.502, 19.468], [7.252, 3.095, 24.789], [0.848, 8.345, 24.364], [3.683, 10.102, 21.13], [3.437, 10.097, 23.276], [4.808, 10.097, 24.748], [5.851, 10.122, 17.447], [1.994, 10.095, 24.797], [5.188, 8.025, 17.408], [3.609, 6.537, 21.038], [9.998, 8.299, 17.053], [8.934, 3.149, 21.09], [10.055, 6.595, 24.73], [4.808, 6.596, 24.752], [8.995, 10.15, 21.051], [5.119, 8.45, 20.705], [6.71, 4.49, 19.951], [2.463, 6.533, 19.173], [1.045, 3.106, 21.072], [10.384, 4.881, 20.673], [8.685, 3.095, 23.256], [4.932, 1.193, 20.694], [2.321, 1.347, 22.981], [10.096, 4.843, 22.778], [1.32, 4.782, 19.151], [2.323, 8.348, 22.983], [4.847, 4.849, 22.793], [6.481, 8.272, 19.106], [10.052, 10.1, 24.73], [7.568, 1.344, 22.978], [6.662, 2.027, 19.891], [10.41, 1.293, 20.658], [0.963, 2.283, 14.059], [2.309, 10.093, 18.676], [0.371, 4.866, 15.668], [5.278, 7.08, 15.582], [9.651, 5.286, 14.485], [6.141, 6.147, 17.987], [0.101, 6.08, 16.865], [1.09, 8.014, 18.702], [2.686, 7.803, 15.046], [1.768, 5.396, 14.812], [1.164, 3.581, 16.573], [0.929, 10.013, 20.596], [7.731, 10.261, 18.85], [2.513, 0.961, 16.667], [0.401, 1.252, 15.985], [3.149, 8.601, 13.057], [8.314, 7.932, 16.144], [7.34, 6.711, 14.462], [3.7, 9.203, 16.565], [4.829, 4.802, 16.726], [7.216, 2.211, 14.779], [8.963, 4.774, 19.04], [9.157, 1.796, 19.018], [7.974, 3.166, 19.3]]}, "structure_after_r2SCAN": {"cell_angstrom": [10.5, 10.5, 30.0], "elements": "O O O O O Si Si O O O O O O O Si O O Si O O O Si Si Si Si O O Si O O O Si O Si O O O O O O O Si O O O Si O Si O O Si Si O O Si O Si O O Si Si O O O Si O Si O O Si O Si Hf Hf Hf Hf Hf O O O O Hf O O Hf O Hf Hf Hf O O O O Hf O Hf O O O O O O O O O O O O O O O Hf Hf O Hf O Hf O O O Hf O Hf O O O O Hf O Hf O Hf Hf Hf O O O O O O O O O Hf O La Tc O O O O O La O O O La O La O O La O La O O O Tc", "tags": "111011110011111000011110100010110000011011011000010000010010110001100001212121212122212122111222111222212211211212212212111122111111212212212211111111111111111111111111", "positions_angstrom": [[2.51, 2.075, 12.068], [2.52, 9.286, 10.572], [2.297, 4.617, 9.891], [6.349, 4.383, 5.682], [6.979, 9.183, 8.906], [3.138, 8.153, 11.576], [2.361, 5.046, 11.44], [4.61, 7.776, 11.059], [3.03, 7.819, 6.034], [0.044, 4.913, 8.412], [0.061, 0.478, 9.598], [6.635, 4.203, 15.259], [8.206, 0.506, 10.632], [6.469, 6.19, 12.141], [3.971, 2.742, 11.733], [4.617, 9.996, 6.202], [5.6, 1.878, 5.688], [1.66, 4.864, 8.468], [2.139, 3.711, 7.436], [2.315, 6.651, 11.666], [7.096, 8.606, 11.397], [7.496, 2.921, 15.648], [2.593, 9.738, 9.006], [7.954, 4.515, 5.946], [6.146, 7.274, 11.04], [3.749, 8.804, 8.383], [10.024, 2.492, 7.368], [2.183, 3.877, 5.815], [4.562, 2.049, 15.423], [4.959, 3.397, 7.761], [3.741, 4.353, 11.973], [1.031, 2.67, 12.524], [3.728, 3.622, 5.385], [8.817, 10.15, 6.082], [9.662, 0.844, 5.35], [1.021, 2.878, 5.22], [1.15, 9.013, 8.38], [9.081, 2.894, 15.873], [6.469, 6.744, 9.507], [2.187, 6.271, 7.873], [9.464, 9.667, 17.308], [5.482, 1.513, 14.148], [5.723, 0.973, 8.161], [9.315, 8.71, 9.931], [3.138, 0.826, 8.699], [6.803, 7.678, 8.233], [1.872, 5.429, 5.407], [10.202, 9.527, 8.864], [5.679, 7.827, 7.064], [5.132, 2.271, 12.769], [5.149, 3.364, 6.133], [10.038, 2.383, 5.74], [9.385, 9.998, 7.583], [8.171, 4.303, 7.561], [5.798, 0.552, 6.578], [4.505, 2.423, 10.23], [9.48, 3.697, 8.309], [8.848, 3.365, 5.2], [10.324, 1.887, 11.764], [4.233, 8.568, 6.869], [7.861, 9.442, 10.247], [9.175, 2.886, 9.689], [7.244, 10.468, 6.199], [8.555, 5.945, 5.429], [9.135, 7.288, 6.149], [6.924, 2.61, 17.23], [4.491, 1.93, 8.688], [8.223, 7.359, 7.508], [0.26, 7.228, 6.326], [1.817, 6.752, 6.362], [8.934, 8.699, 5.347], [9.552, 1.457, 10.402], [0.266, 0.848, 23.997], [4.36, 4.487, 20.351], [2.861, 2.598, 22.912], [9.8, 7.818, 20.248], [8.109, 6.098, 22.889], [3.277, 2.63, 20.759], [1.744, 4.347, 22.616], [3.308, 4.146, 18.657], [6.989, 4.349, 22.604], [1.816, 2.618, 19.047], [4.232, 2.602, 24.385], [6.674, 9.592, 24.422], [5.526, 0.847, 24.008], [0.597, 1.086, 18.594], [2.862, 6.1, 22.909], [4.006, -0.012, 15.87], [8.107, 9.598, 22.888], [1.418, 2.596, 24.433], [0.408, 6.156, 20.554], [3.382, 7.761, 18.799], [8.355, 5.975, 20.776], [5.526, 4.348, 24.005], [9.476, 2.598, 24.364], [0.27, 4.346, 23.999], [2.829, 6.154, 16.988], [5.638, 9.715, 20.302], [1.104, 4.275, 12.136], [4.271, 0.854, 22.426], [4.271, 7.848, 22.425], [6.675, 6.098, 24.42], [1.416, 6.098, 24.426], [3.319, 1.069, 18.648], [6.99, 7.848, 22.601], [9.518, 0.852, 22.407], [5.591, 6.174, 20.617], [8.514, 7.439, 18.704], [9.519, 7.852, 22.409], [0.296, 8.382, 15.309], [5.057, -0.042, 14.163], [5.528, 7.846, 24.004], [6.978, 6.018, 19.116], [6.674, 2.599, 24.422], [0.27, 7.849, 23.996], [3.142, 9.612, 20.762], [2.859, 9.601, 22.908], [4.23, 9.601, 24.38], [5.326, 9.596, 17.057], [1.415, 9.599, 24.429], [4.633, 7.469, 17.067], [3.044, 6.009, 20.676], [9.638, 7.752, 16.746], [8.326, 2.658, 20.717], [9.477, 6.099, 24.363], [4.23, 6.1, 24.385], [8.46, 9.646, 20.662], [4.618, 7.991, 20.354], [6.22, 3.98, 19.669], [1.945, 6.052, 18.822], [0.454, 2.585, 20.615], [9.856, 4.43, 20.337], [8.107, 2.599, 22.889], [4.31, 0.709, 20.332], [1.743, 0.85, 22.614], [9.518, 4.346, 22.411], [0.763, 4.373, 18.852], [1.745, 7.852, 22.615], [4.269, 4.353, 22.426], [5.958, 7.757, 18.737], [9.474, 9.604, 24.362], [6.99, 0.848, 22.61], [6.084, 1.576, 19.488], [9.901, 0.734, 20.287], [0.728, 2.489, 14.097], [1.834, 9.59, 18.298], [0.364, 4.245, 15.412], [4.829, 6.529, 15.264], [9.713, 4.708, 14.204], [5.582, 5.566, 17.691], [-0.021, 5.595, 16.49], [0.588, 7.53, 18.401], [2.16, 7.282, 14.602], [1.929, 4.78, 14.804], [1.015, 3.065, 16.638], [0.437, 9.521, 20.276], [7.266, 9.652, 18.4], [2.092, 0.455, 16.215], [-0.015, 0.854, 15.824], [2.998, 8.66, 13.071], [7.85, 7.514, 16.011], [6.994, 6.277, 14.29], [3.199, 8.642, 16.151], [4.216, 4.325, 16.258], [7.049, 1.705, 14.639], [8.426, 4.241, 18.708], [8.58, 1.294, 18.716], [7.412, 2.667, 19.009]]}, "run_times": ["melt and quench of 2 cells with the learned potential PET-MAD, 64 runs (168 atoms): 2,134 to 11,784 s each on 4 vCPUs (AMD EPYC, Intel Xeon).", "r²SCAN relaxation, 128 runs (168 atoms): 155 to 1,141 s each on 16 vCPUs (AMD EPYC, Intel Xeon).", "HSE06 single point, 4 runs (168 atoms): 984 to 2,833 s each on 16 vCPUs (AMD EPYC, Intel Xeon)."]}